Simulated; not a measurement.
{"formula": "BaPd2InSb", "space_group": "P4/nmm", "property": "optical response and colour of a metal", "method": {"name": "r²SCAN+rVV10", "program": "dft", "known_error": "In our tests on 21 metals, its reflectance near 633 nm missed the measured one by 4 percentage points in the median, but by 19 to 28 in copper, TiN and AuAl₂, and in an earlier test by 38 in VN."}, "notes": ["The spectrum is that of independent particles, without local fields or spin–orbit coupling. The free electrons' damping isn't calculated, but taken as 0.1 eV. The transitions between bands are smeared by 0.1 eV, and their lifetimes, which would smooth peaks and dips, are left out.", "A reflectance is a flat surface's at normal incidence, and the colour is that of its mirror reflection in daylight. They and ε are means over polarisations. The film is free-standing and has that mean ε, and the sunlight is AM1.5G. The sphere is far smaller than the wavelength, and a value for a range is a mean over photon energy. The dip is the lowest clear local minimum from 390 to 750 nm, and its place is only rough.", "The lowest plasmon is taken as the first energy at which ε₁ rises through zero with an ε₂ under 2, or under 5 if that zero is sharp. The strongest peak of energy loss can lie far higher. Over 8 eV ε₁ often grazes zero, so the plasmon can be many eV wide, and another zero could have counted. Its energy hasn't been tested against measurement."], "structure": {"origin_choice": 2, "cell": {"a": 4.849, "c": 10.352}, "sites": [["Ba", "2c", 0.25, 0.25, 0.2449], ["Pd", "2a", 0.75, 0.25, 0], ["Pd", "2c", 0.25, 0.25, 0.6193], ["In", "2c", 0.25, 0.25, 0.883], ["Sb", "2b", 0.75, 0.25, 0.5]], "relaxed_in": "r²SCAN+rVV10", "starting_structure": "a calculated one from the Open Quantum Materials Database"}, "values": {"unscreened_plasma_energy_of_free_electrons_eV": 4.04, "least_unscreened_plasma_energy_over_polarisations_eV": 1.74, "polarisation_of_plasmon_and_onset": "across c", "lowest_plasmon_eV": 10.21, "interband_onset_eV": null, "reflectance_percent": {"450 nm": 40, "550 nm": 56, "633 nm": 63, "650 nm": 64}, "permittivity_at_633_nm": {"ε1": -8.0, "ε2": 12}, "dip_in_reflectance": {"wavelength_nm": 440, "reflectance_percent": 37}, "interband_ε2": {"0.5 eV": 62, "0.75 eV": 46, "1 eV": 39, "1.25 eV": 26, "1.5 eV": 21, "2 eV": 11, "3 eV": 7.7, "5 eV": 5.7}, "plasmonic_quality_−ε1/ε2_at_633_nm": 0.67, "colour_CIELAB": {"L*": 80, "a*": 0, "b*": 15, "C*": 15}, "sunlight_absorbed_by_an_opaque_piece_percent": 38, "daylight_through_a_10_nm_film_percent": 40, "width_of_hyperbolic_range_eV": 0.0, "absorption_of_a_small_sphere_in_water_um2_per_um3": {"400 to 700 nm": 28, "700 to 1350 nm": 4.9}, "mean_interband_ε2_from_800_to_2500_nm": 37}, "ground_state": {"method": "r²SCAN+rVV10", "program": "dft", "energy_above_hull_meV_per_atom": 115, "magnetic_order": "none"}, "notes_on_the_results": {"notes": ["The free electrons' plasma energy is 4.04 eV (4.8 across c and 1.7 along c). The plasmon is given for light polarised across c, where the crystal conducts best. That polarisation's ε₁ first rises through zero at 4.08 eV, but with an ε₂ of 4.8 that is too damped to count as a plasmon. With such a loss a zero counts only if its width is under a fifth of its energy, and this one's width is 2.25 eV. The lowest zero that is sharp, or has little loss, is the plasmon at 10.21 eV.", "Up to 8 eV, the mean ε₂ of the transitions between bands has a local peak of 7.5 at 4.6 eV. For light polarised across c, the ε₂ of the transitions between bands is already over 1 at 0.3 eV, the lowest energy that is looked at, so no onset is given. A clear window, in which it stays under 1 just above the plasmon, is looked for only where the plasmon lies under 5 eV.", "Between 0.5 and 5 eV, a small sphere of it in water absorbs with its most prominent peak at 3.84 eV, where its cross-section for each volume is 55 μm² per μm³ and ε is −1.2 + 5.1i for the polarisation that absorbs most. By 5 eV that cross-section has risen further, to 80. The sphere's plasmon needs ε₁ near −3.5 and a small ε₂.", "From 2.76 eV to 4.07 eV, ε₁ is negative for one polarisation and positive for another, and that is the widest of several such stretches. But to count as hyperbolic it has to be larger in size than ε₂ in both, and no such range is 0.05 eV wide. Within that stretch it comes nearest at 3.08 eV, where ε is −2.9 + 7.8i across c and 2.7 + 6.4i along c."]}, "run_times": {"this_property": ["r²SCAN+rVV10 single point with independent-particle optics (10 atoms, 294 k-points, 147-point k-mesh for the optics, 174 bands, k·p interpolation between the k-points): 3.0 min on 4 vCPUs (Intel Xeon)."]}}